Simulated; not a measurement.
{"formula": "PrPmO2(O2)", "space_group": "Cm", "property": "relaxed structure and formation energy", "method": {"name": "r²SCAN", "program": "our DFT code", "known_error": "On compounds of trivalent lanthanides with 4f in the core in our tests, it missed measured volumes by 1.5% and five formation enthalpies by 0.1 eV per atom on average. Its competing phases and elements may have used any of our builds. Put on one zero, their energies agreed within 0.13 meV per atom in nine of ten, but about one magnetic run in fifty ended in another state."}, "notes": ["A learned potential took the relaxation's first steps, and DFT finished it. No distortion of lower symmetry was looked for, except any that an order of spins or orbitals brings, so the crystal may be unstable against one.", "The hull is built from a list of measured and predicted phases of these elements, in the same method. Most of those were relaxed by a learned potential and then loosely by DFT, which in a few left the potential's cell as it was.", "The density takes Pm's mass number as 145.", "A label such as O1 counts that element's sites, in the structure's order.", "Our list of phases has no other structure of this formula, so none was compared.", "Pr and Pm are calculated as trivalent, with their 4f electrons held in the core, so those moments and levels are left out. Their PAW files are pslibrary's, regenerated with an added f projector that was set by agreement with VASP.", "Holding 4f in the core leaves false steps in formation energy from one lanthanide to the next. In our tests against measurement, and relative to La₂O₃, the sesquioxides in plain r²SCAN are bound too weakly by 0.4 eV for each Pr, 0.25 for Nd and 0.1 for Sm, and too strongly by up to 0.1 for Tb to Er and 0.2 for Tm. Gd's and Lu's, with 4f in the valence, are 0.15 and 0.2 too weak on that scale. The steps are smaller in alloys. The energy above the hull mostly cancels these steps. A frozen 4f shell overstates the lanthanides' contraction. In our r²SCAN tests against measured cells, insulators' volumes were typically 2% too large with Pr or Nd and 1 to 2% too small with Dy to Tm, against 0.5% too large with Y, La or Lu. Pr's filled 4f level can really lie above the anions' bands, and narrow the gap greatly. Pr₂O₃'s measured optical gap is 3.9 eV (quoted by Boust et al., arXiv:2110.00400), while in our test HSE06 gave 5.3 with Pr's 4f shell frozen.", "Promethium has no stable isotope, so this crystal is radioactive.", "The gap in r²SCAN is usually too narrow, unless a real 4f level lies inside it."], "values": {"formation_energy_eV_per_atom": -3.07, "energy_above_hull_meV_per_atom": 3, "band_gap_eV": 4.04, "gap_is_direct": false, "least_direct_gap_eV": 4.31, "density_g_per_cm3": 6.62, "volume_Å3_per_atom": 14.62, "magnetic_order_without_4f_moments": "none", "dimensions_of_bonding": 3, "is_polar": true, "nearest_neighbours_Å": {"O–O": 1.49, "Pm–O": 2.34, "Pr–O": 2.36}, "neighbours": {"Pr": "8 O at 2.36 to 2.70 Å", "Pm": "8 O at 2.34 to 2.69 Å [distorted PmO₈ cube]", "O1": "3 Pm (1 at 2.34 and 2 at 2.36 Å) and 1 Pr at 2.44 Å", "O2": "3 Pr (1 at 2.36 and 2 at 2.37 Å) and 1 Pm at 2.38 Å", "O3": "1 O at 1.49 Å, 1 Pm at 2.48 Å and 3 Pr (2 at 2.60 and 1 at 2.70 Å)", "O4": "1 O at 1.49 Å, 1 Pr at 2.52 Å and 3 Pm (2 at 2.57 and 1 at 2.69 Å)"}, "shortest_distances_of_other_pairs_Å": {"Pr–Pm": 3.74, "Pr–Pr": 3.92, "Pm–Pm": 3.92}, "lowest_mixture_of_other_formulas": [{"formula": "Pm2O2(O2)", "space_group": "C2/m", "share_of_atoms": 0.5, "formation_energy_eV_per_atom": -3.118, "structure_is_by_analogy": true}, {"formula": "Pr2O2(O2)", "space_group": "C2/m", "share_of_atoms": 0.5, "formation_energy_eV_per_atom": -3.027, "structure_is_by_analogy": true}], "energy_above_that_mixture_meV_per_atom": 3}, "structure": {"cell": {"a": 6.726, "b": 4.037, "c": 6.521, "beta": 97.92}, "sites": [["Pr", "2a", 0, 0, 0], ["Pm", "2a", 0.3965, 0, 0.4623], ["O", "2a", 0.0469, 0, 0.3778], ["O", "2a", 0.3518, 0, 0.0944], ["O", "2a", 0.6212, 0, 0.7984], ["O", "2a", 0.7762, 0, 0.6559]], "relaxed_in": "r²SCAN", "before_relaxation": {"source": "a calculated one from the Alexandria database", "space_group": "Cm", "cell": {"a": 6.755, "b": 4.048, "c": 6.559, "beta": 97.85}, "sites": [["Pr", "2a", 0, 0, 0], ["Pm", "2a", 0.3956, 0, 0.4608], ["O", "2a", 0.0466, 0, 0.3763], ["O", "2a", 0.3512, 0, 0.0938], ["O", "2a", 0.6193, 0, 0.7975], ["O", "2a", 0.7778, 0, 0.656]]}}, "notes_on_the_results": {"notes": ["Through its 8 O, Pr shares edges with 6 Pr and 6 Pm. Through its 8 O, Pm shares edges with 6 Pr and 6 Pm.", "The formation energy is relative to double hcp Pr, double hcp Pm and O₂ molecules.", "No moments survive from a start with parallel spins.", "The band gap is indirect, from the zone-boundary point k = (0.5, 0.5, −0.5) to a point near k = (0.99, 0.33, −0.51). The least direct gap lies at a point near k = (0.99, 0.33, −0.51). Here k is in the reciprocal axes of the conventional cell."]}, "run_times": {"relaxation_and_ground_state": ["The learned potential PET-OMat, first guess at the structure, which DFT may not use (6 atoms): 10 s on 4 vCPUs (AMD EPYC).", "Our DFT code, r²SCAN single point, 2 runs (6 atoms): 18 s (108 k-points, spin-polarised) and 21 s (486 k-points) on 4 vCPUs (Intel Xeon).", "Our DFT code, r²SCAN relaxation (6 atoms, 108 k-points, 8 steps): 14 s on 4 vCPUs (Intel Xeon).", "Our DFT code, r²SCAN single point with band energies, 4 runs (6 atoms, 108 k-points): from 7 s (bands at 15 k-points) to 15 s (bands at 197 k-points) on 4 vCPUs (Intel Xeon), summing to 39 s.", "Together these used 6.8 vCPU-minutes."]}}